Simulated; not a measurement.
{"formula": "Y4Mg3Ru", "space_group": "P4/mmm", "property": "Bader charges", "method": {"name": "r²SCAN, with Bader's analysis of the density", "program": "our DFT code", "known_error": "In our tests on over 100 crystals, our DFT code's and VASP's mean charges of an element differed by 0.01 e in the median, and by about 0.3 e at most, in perchlorates, where our DFT code's match a calculation with all the electrons."}, "notes": ["Sites are numbered by element in the order of the structure's list, and are given only where an element's atoms differ by 0.05 e or more.", "A Bader charge is not an oxidation state: in a salt it's usually smaller, and in an alloy it also counts how the atoms share the space.", "Our own script averages the atoms' charges, and gives any maximum of the density on a bond between two like atoms of a non-metal or metalloid to those atoms.", "Electrons between the atoms, as in an electride, count as an atom's unless the density has a maximum there."], "caution": "The crystal's structure or ground state is in some doubt; see the notes after the results.", "values": {"mean_charges_e": {"Y": 1.14, "Mg": -0.72, "Ru": -2.4}, "charges_of_unlike_sites_e": {"Y1": 0.9, "Y2": 1.38, "Mg1": -0.88, "Mg2": -0.64}, "mean_basin_volumes_Å3": {"Y": 21.1, "Mg": 29.2, "Ru": 33.4}}, "structure": {"cell": {"a": 3.537, "c": 16.414}, "sites": [["Y", "2g", 0, 0, 0.1312], ["Y", "2g", 0, 0, 0.4021], ["Mg", "1c", 0.5, 0.5, 0], ["Mg", "2h", 0.5, 0.5, 0.2621], ["Ru", "1d", 0.5, 0.5, 0.5]], "relaxed_in": "r²SCAN", "starting_structure": "a calculated one from the Alexandria database"}, "ground_state": {"method": "r²SCAN", "program": "our DFT code", "energy_above_hull_meV_per_atom": 21, "magnetic_order": "ferromagnetic", "kind_of_order_is_decided_in_this_method": false}, "notes_on_the_results": {"notes": ["The remaining notes are on the crystal's structure and ground state.", "The magnetic order is undecided, since the lowest states are too close to rank with confidence. DFT often gives a metal weak moments that the real one lacks, so this one's may not be real."]}, "run_times": {"this_property": ["Our DFT code, r²SCAN single point with Bader charges (8 atoms, 400 k-points, spin-polarised): 66 s on 4 vCPUs (AMD EPYC)."]}}